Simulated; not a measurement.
{"formula": "Ca2YNi9", "space_group": "R-3m", "property": "orbital make-up of the electronic states", "method": {"name": "r²SCAN, with Löwdin's projections of the states", "program": "our DFT code", "known_error": "In our tests on 61 crystals, our DFT code and VASP agreed within 0.05 eV on a centre and 1 point on a share nine times in ten, but another choice of orbitals often changes a share by 10 to 60% of itself, and typically moves a centre by 0.1 eV, or by 0.3 for an early metal's d and 0.7 for a metal's p."}, "notes": ["Our DFT code projects the states on free atoms' orbitals, made orthogonal by Löwdin's method, and our own script averages over energy, so counts and shares are approximate.", "A shell's centre is the mean energy of the middle 80% of its filled states, over all its element's atoms, and its marks are the means around their 10% and 90% points. Its count includes its share of the bonds, so a formally empty shell has one too.", "Energies are from the Fermi level, and states are counted down to −12 eV, or −17 for Y 4d. A shell may have gaps between its marks, so its centre is a mean and needn't be a level. Weight in a distant band can pull a mark far out, and the centre too.", "Densities of states are of both spins, and are converged to about 5%, except beside narrow peaks and in dips. Those at the Fermi level are averaged over about 0.1 eV, so beside a steep edge they take in its tail.", "The rest of the states lies in shells that aren't named, such as most elements' outer s, or in no orbital, as between the atoms. Most metals' empty p shells aren't projected on, so their neighbours' counts and shares take in part of that weight.", "The empty d shell of Ca is projected on for the shares, and not for the counts.", "The d shells of Ca and Y are wide enough to take in part of the neighbours' states, so their weight in the filled states and at the Fermi level can be too high."], "caution": "The crystal's structure or ground state is in some doubt; see the notes after the results.", "structure": {"cell": {"a": 4.92, "c": 24.23}, "sites": [["Ca", "6c", 0, 0, 0.1412], ["Y", "3a", 0, 0, 0], ["Ni", "3b", 0, 0, 0.5], ["Ni", "6c", 0, 0, 0.3326], ["Ni", "18h", 0.1657, 0.8343, 0.4134]], "relaxed_in": "r²SCAN", "starting_structure": "a calculated one from the Open Quantum Materials Database"}, "values": {"filled_shells": {"Y 4d": {"electrons_per_atom": 2.3, "centre_eV": -2.86, "lower_mark_eV": -5.0, "upper_mark_eV": -0.8}, "Ni 3d": {"electrons_per_atom": 8.9, "centre_eV": -1.87, "lower_mark_eV": -3.3, "upper_mark_eV": -0.6}}, "states_at_the_fermi_level_per_eV_per_atom": 0.63, "mean_states_per_eV_per_atom_in_ranges_from_the_fermi_level": {"−1.5 to 0 eV": 1.91, "−0.3 to 0 eV": 0.72, "0 to 0.3 eV": 0.7, "0 to 1.5 eV": 0.56}, "shares_at_the_fermi_level_percent": {"Ni 3d": 76, "Ca 3d": 4, "Y 4d": 4, "the rest": 16}, "states_at_the_fermi_level_per_eV_per_atom_of_its_element": {"Ca 3d": 0.17, "Y 4d": 0.27, "Ni 3d": 0.64}}, "ground_state": {"method": "r²SCAN", "program": "our DFT code", "energy_above_hull_meV_per_atom": 1, "magnetic_order": "ferromagnetic", "kind_of_order_is_decided_in_this_method": false}, "notes_on_the_results": {"notes": ["Within 1.5 eV of the Fermi level the density of states, per eV and atom and averaged over about 0.1 eV, is highest (2.76) at −0.95 eV. Within 1.5 eV of the Fermi level it is lowest (0.41) at +0.65 eV.", "The remaining notes are on the crystal's structure and ground state.", "The magnetic order is undecided, since the lowest states are too close to rank with confidence. DFT often gives a metal weak moments that the real one lacks, so this one's may not be real."]}, "run_times": {"this_property": ["Our DFT code, r²SCAN single point with density of states, 2 runs (12 atoms, 9×9×9 k-mesh, 16×16×16 k-mesh for the density of states, spin-polarised): 1.8 to 2.1 min each on 16 vCPUs (AMD EPYC).", "Of these, the runs added for the analysis of the shells (methods run: r²SCAN) used 34 vCPU-minutes.", "Of these, the runs added for the analysis of the Fermi level (methods run: r²SCAN) used 28 vCPU-minutes.", "A calculation may also rest on runs that weren't added for it."]}}